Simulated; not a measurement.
{"formula": "ZnMo2O4", "space_group": "Fd-3m", "property": "magnetic ordering temperature, exchange couplings and magnons", "method": {"name": "r²SCAN linear response, with a classical Monte Carlo", "program": "The DFT code and UppASD 6.0.2", "known_error": "On insulators it came within a fifth of the measured ordering temperature for 10 of 16 in our first test, but within a quarter for only 3 of 11 in a second, where it gave 0.5 to 5 times the measured one."}, "notes": ["These values belong to the calculated collinear order, which may well not be the real one, and another order would have others.", "The spins are turned slightly, with all the electrons free to relax, and the energy is mapped on E = −Σ J e·e over pairs of unit vectors, so a positive J favours parallel spins.", "The response is on a k-mesh of 64 points, with 292 empty bands and a smearing of 0.05 eV.", "The response leaves out the U with which the crystal was relaxed.", "The model leaves out anisotropy, which can hold a collinear order against a small gain.", "The Curie–Weiss temperature is much rougher than an ordering temperature, and can have the wrong sign where couplings compete.", "A coupling's neighbours are the number of such pairs that an atom of its first site has, on average.", "With the same couplings, quantum spins S would have mean-field and Curie–Weiss temperatures (S + 1)/S times as large as these classical ones.", "The remaining notes are on the crystal's structure and ground state.", "The gap in r²SCAN+U may be too narrow, but a U on Mo or W can also open a gap in a crystal that is really a metal.", "r²SCAN+U can choose the wrong magnetic order, or give one to a crystal that really has none."], "caution": "Some of these results are doubtful; see the notes after them.", "values": {"neel_temperature_K": null, "mean_field_temperature_K": null, "curie_weiss_temperature_K": -1860, "model_keeps_the_order": false, "magnon_bandwidth_meV": null, "mean_spins_with_what_they_induce_μB": {"Mo": 2.5}, "chief_couplings": [{"pair": "Mo–Mo", "distance_Å": 3.1, "neighbours": 2, "spins": "opposed", "J_meV": -124.3}, {"pair": "Mo–Mo", "distance_Å": 3.1, "neighbours": 4, "spins": "half opposed", "J_meV": -62.8}, {"pair": "Mo–Mo", "distance_Å": 5.37, "neighbours": 2, "spins": "parallel", "J_meV": -3.8}, {"pair": "Mo–Mo", "distance_Å": 5.37, "neighbours": 4, "spins": "parallel", "J_meV": -1.7}, {"pair": "Mo–Mo", "distance_Å": 5.37, "neighbours": 6, "spins": "67% opposed", "J_meV": -0.3}, {"pair": "Mo–Mo", "distance_Å": 6.2, "neighbours": 6, "spins": "67% opposed", "J_meV": 6.3}, {"pair": "Mo–Mo", "distance_Å": 6.2, "neighbours": 6, "spins": "67% opposed", "J_meV": -0.5}]}, "structure": {"origin_choice": 2, "cell": {"a": 8.763}, "sites": [["Zn", "8a", 0.125, 0.125, 0.125], ["Mo", "16d", 0.5, 0.5, 0.5], ["O", "32e", 0.2558, 0.2558, 0.2558]], "relaxed_in": "r²SCAN+U (U = 2.7 eV on Mo)", "starting_structure": "a calculated one from the Materials Project"}, "ground_state": {"method": "r²SCAN+U", "program": "dft", "energy_above_hull_meV_per_atom": 0, "magnetic_order": "antiferromagnetic"}, "notes_on_the_results": {"notes": ["In this calculation it is an insulator.", "All of one atom's couplings add up to: Mo +266 meV. In such a sum each counts as positive where it favours this order. The model fades them out between 7 and 14 Å, and each sum is of the faded ones, though the chief couplings are given whole. Pairs that the crystal's symmetry relates have different couplings in this order, which no Heisenberg model would give. The order also strains the cell, so the pairs' lengths differ from those listed by up to 0.07 Å. The couplings are therefore averaged for all but the magnons, and then add up to: Mo +151 meV. In the model, parallel spins lie 316 meV per spin above this order, with the structure held.", "Cooled in UppASD, the model ends in another collinear order, 27 meV per spin below this order. That gain is 26.6% of the cooled state's energy. In that state the Mo–Mo pairs at 3.10 Å that are opposed in this order have a mean cosine of −0.50, and the Mo–Mo pairs at 3.10 Å that are parallel in this order have a mean cosine of 0.00.", "In a classical Monte Carlo (UppASD) the cooled state orders at 218 K, against 796 K in mean field. Since that state isn't the collinear order that was calculated, neither of its temperatures is given as a value. Couplings from small turns may not hold so far from the calculated order, so they suggest only that turning some spins would lower it.", "The remaining notes are on the crystal's structure and ground state.", "The crystal's relaxation began in space group R-3m with 14 atoms in the primitive cell, and ended within 0.03 Å of the higher symmetry of space group Fd-3m.", "In its magnetic order, a distortion strains the crystal by up to 0.9% and shifts atoms by up to 0.04 Å, which is averaged out in the structure that is given.", "A U works against bonds between atoms of Mo or W, and favours moments in their place: in our tests with r²SCAN, it removed the pairs of MoO₂'s measured structure, and took the real La₂Mo₂O₇ from 9 to 67 meV per atom above the hull. Here such atoms have moments and lie near enough to bond, so those moments, the structure and any gap may be false, and the crystal may seem more stable than it is."]}, "run_times": {"this_property": ["r²SCAN single point (28 atoms, 75 k-points, spin-polarised, light settings): 14 s on 16 vCPUs (AMD EPYC).", "r²SCAN single point with exchange couplings (28 atoms, 64 k-points, spin-polarised): 7.2 min on 16 vCPUs (AMD EPYC).", "UppASD, classical Heisenberg Monte Carlo temperature scan with the model's ground state and spin waves (8 spins and 1,128 couplings per cell, supercells of some thousands of spins): 25 s on 16 vCPUs (Intel Xeon).", "Together these used 2.1 vCPU-hours."]}}